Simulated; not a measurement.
{"material": "amorphous Si₈₇K₁₃ oxide", "nominal_atomic_percent": {"K": 4.63, "O": 64.35, "Si": 31.02}, "how_its_cells_were_made": "The learned potential PET-MAD-S 1.6 cooled 6 melts of about 100 atoms (starting temperature 4000 to 4500 K) at 89 to 99 K/ps, with its pressure corrected to DFT's, to 45% of their starting temperature, and then to 300 K in a few ps. VASP, in r²SCAN+rVV10 without spin, then relaxed each glass's atoms and volume at 0 K. Springs kept the hot anions from pairing. So fast a quench leaves more disorder than a real glass has, and the composition may really crystallise or unmix.", "cell": "Number 1 of 6. One cell's values scatter about the glass's.", "atoms_in_the_cell": {"K": 4, "O": 64, "Si": 31}, "structure": {"method": "A learned potential's quench, last relaxed in r²SCAN+rVV10 by our DFT code.", "cubic_cell_side_angstrom": 11.448, "positions_angstrom": {"K": [[8.51, 1.78, 8.89], [2.07, 10.98, 11.41], [0.73, 9.47, 4.85], [9.4, 6.1, 11.07]], "O": [[6.66, 4.19, 3.61], [9.38, 4.01, 8.49], [1.29, 3.88, 3.34], [9.84, 7.96, 1.57], [2.54, 1.55, 3.28], [1.06, 4.07, 10.43], [6.06, 3.68, 8.77], [4.84, 1.51, 4.64], [4.63, 9.47, 7.95], [1.93, 6.38, 2.38], [4.12, 6.9, 7.8], [6.98, 11.07, 2.84], [0.06, 4.94, 1.34], [4.77, 0.15, 6.85], [0.09, 9.5, 8.62], [4.84, 4.38, 6.55], [2.36, 8.77, 9.48], [3.17, 10.95, 5.01], [4.78, 4.67, 1.73], [5.98, 8.36, 3.42], [0.89, 8.85, 2.19], [4.33, 11.36, 2.61], [8.62, 9.09, 7.16], [5.4, 9.57, 1.22], [9.11, 0.66, 3.94], [8.67, 5.83, 3.76], [2.77, 5.73, 5.79], [9.49, 1.23, 1.41], [3.55, 4.0, 9.59], [7.04, 7.78, 5.66], [8.94, 3.7, 2.27], [2.34, 10.15, 7.18], [11.42, 1.48, 3.23], [5.03, 6.4, 4.78], [10.2, 3.22, 11.42], [9.89, 5.16, 6.05], [1.62, 7.73, 7.13], [5.68, 5.24, 10.79], [5.15, 7.1, 1.18], [9.17, 8.66, 9.64], [4.56, 8.96, 5.57], [5.13, 2.64, 10.99], [11.45, 7.26, 10.12], [6.41, 2.28, 6.68], [2.67, 6.19, 10.6], [8.5, 9.71, 4.55], [11.28, 5.97, 3.9], [4.09, 4.04, 4.08], [7.45, 4.75, 6.78], [11.1, 9.66, 11.3], [10.59, 10.54, 2.33], [3.48, 8.39, 2.82], [6.69, 7.91, 8.62], [8.85, 6.6, 8.02], [1.12, 2.52, 1.13], [7.27, 5.54, 1.46], [1.89, 5.38, 8.21], [6.98, 0.15, 5.43], [2.68, 8.33, 0.49], [4.63, 7.92, 10.13], [5.59, 2.36, 2.18], [7.59, 2.62, 0.29], [9.76, 7.65, 5.26], [6.05, 0.46, 0.56]], "Si": [[3.92, 10.19, 6.55], [10.83, 9.14, 1.44], [3.68, 0.58, 3.95], [5.71, 11.0, 1.86], [7.85, 11.12, 4.19], [5.74, 5.66, 0.9], [7.9, 4.84, 2.8], [2.63, 6.45, 7.24], [2.18, 7.92, 1.97], [3.07, 7.74, 10.5], [5.6, 7.91, 4.93], [8.31, 8.06, 8.39], [2.23, 4.93, 9.71], [6.1, 2.06, 0.66], [6.22, 3.82, 7.16], [5.07, 8.08, 8.57], [1.26, 2.36, 2.78], [5.09, 3.93, 10.02], [9.05, 2.71, 1.0], [8.96, 5.06, 7.42], [10.83, 8.68, 9.95], [0.76, 5.32, 2.77], [5.72, 1.04, 5.93], [10.18, 0.58, 2.72], [4.19, 5.13, 5.28], [0.28, 3.7, 0.33], [9.91, 6.11, 4.76], [5.23, 3.75, 2.98], [1.57, 9.05, 8.11], [8.46, 8.54, 5.64], [4.98, 8.34, 2.17]]}}, "density": {"method": "The volume that VASP's r²SCAN+rVV10 gave after the learned potential's quench.", "known_error": "It was 4% from the measured density (root mean square) in 45 oxide glasses and dense films.", "g_per_cm3": 2.27}, "thermal_conductivity": {"method": "Calculated by the harmonic theory of Allen and Feldman, in r²SCAN+rVV10 without spin, by our plane-wave PAW DFT code. That relaxed the cell's atoms again at its volume, to 0.003 eV/Å, and found its force constants by perturbation theory, at 500 eV and Γ. They were interpolated to 4×4×4 wavevectors, with the long-ranged forces of the Born charges. A mode's diffusivity sums its couplings to the others by the heat flux, and we gave that sum's delta function a Gaussian's standard deviation of 1.5 meV, which is four spacings of the lower half of the modes. The modes have Bose–Einstein statistics, and the structure is frozen at every temperature. Anharmonicity, the long free paths of sound waves, any electrons' heat and a film's interfaces are left out.", "known_error": "It usually reads low, and it failed its check on films. For about 55 bulk oxide glasses at room temperature, it gave a median 0.8 of the measured value, and 0.65 to 1.1 for eight in ten. About a quarter of those were measured as diffusivities, which we multiplied by our own heat capacities. For 19 oxide and nitride films the median was 0.8 too, but that range was 0.5 to 1.6, and it predicted the changes between one laboratory's films no better than assuming none. In–Zn and In–Ga–Zn oxides read 0.45 to 0.75, and no oxide of Hf or Zr could be checked. Other temperatures are nearly unchecked, and the cold values can be much lower still, as Si₃N₄'s was at 100 K.", "at_300_k_w_per_m_k": 0.801, "along_x_y_and_z_at_300_k_w_per_m_k": [0.836, 0.833, 0.735], "by_temperature_w_per_m_k": {"100 K": 0.397, "150 K": 0.553, "200 K": 0.662, "250 K": 0.741, "300 K": 0.801, "400 K": 0.886, "500 K": 0.939, "600 K": 0.975}}, "dielectric_response": {"method": "Perturbation theory in r²SCAN+rVV10 by our DFT code, on a shifted 2×2×2 mesh, with the ions' part from the harmonic modes at Γ. One soft mode can dominate that part in a cell.", "known_error": "These weren't themselves checked against measurements. In 356 oxide cells both constants were a median 2% above those of a method in VASP, whose static constant erred by about 25% against measured oxides. That one was 1.6 to 1.8 times too high for five of nine films with much La or Zr, and only 0.4 to 0.6 of the four highest measured constants, those of Nb₂O₅, SrTa₂O₆, LaLuO₃ and a bismuth borate.", "electronic_dielectric_constant": 2.17, "static_dielectric_constant": 5.02, "mean_born_charges_e": {"K": 1.19, "O": -1.6, "Si": 3.16}}, "run_times": ["r²SCAN+rVV10 relaxation, perturbation theory with a field and Allen–Feldman sums in our DFT code (99 atoms): 440 s on 16 vCPUs (AMD EPYC)."]}